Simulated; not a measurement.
{"formula": "AcPtH2", "space_group": "R-3m", "property": "relaxed structure and formation energy", "method": {"name": "r²SCAN", "program": "our DFT code", "known_error": "On compounds other than oxides and halides in our tests, it missed measured formation enthalpies by 0.06 eV per atom and volumes by 1.6% on average."}, "notes": ["A learned potential took the relaxation's first steps, and DFT finished it. No distortion of lower symmetry was looked for, except any that an order of spins or orbitals brings, so the crystal may be unstable against one.", "The values with spin–orbit coupling rest on a further run, with no atom moved. All the others leave it out. In our tests on six compounds, our DFT code and VASP differed by 0.01 eV per atom on average in the coupling's effect on the formation energy.", "The hull is built from a list of measured and predicted phases of these elements, in the same method. Most of those were relaxed by a learned potential and then loosely by DFT, which in a few left the potential's cell as it was.", "In our tests the cohesive energies of 22 transition metals missed by 0.4 eV per atom on average, and a compound carries its elements' errors in proportion.", "The states at the Fermi level are averaged over about 0.1 eV.", "The formation energy leaves out zero-point energy, which matters with so much hydrogen.", "The formation energy is relative to fcc Ac, fcc Pt and H₂ molecules.", "Actinium has no stable isotope, so this crystal is radioactive."], "values": {"formation_energy_eV_per_atom": -0.815, "energy_above_hull_meV_per_atom": 0, "cohesive_energy_eV_per_atom": 4.28, "band_gap_eV": 0.0, "states_at_fermi_level_per_eV_per_atom": 0.33, "unenhanced_sommerfeld_coefficient_mJ_per_K2_per_mol_of_atoms": 0.78, "density_g_per_cm3": 10.22, "volume_Å3_per_atom": 17.22, "magnetic_order": "none", "formation_energy_with_spin_orbit_eV_per_atom": -0.798, "band_gap_with_spin_orbit_eV": 0.0, "states_at_fermi_level_with_spin_orbit_per_eV_per_atom": 0.33, "dimensions_of_bonding": 3, "is_polar": false, "nearest_neighbours_Å": {"Pt–H": 1.65, "Ac–H": 2.65}, "neighbours": {"Ac": "6 H at 2.65 Å and 6 Pt at 3.25 Å", "Pt": "2 H at 1.65 Å (180° apart) and 6 Ac at 3.25 Å", "H": "1 Pt at 1.65 Å and 3 Ac at 2.65 Å"}, "lowest_mixture_of_other_formulas": [{"formula": "AcPtH4", "space_group": "Immm", "share_of_atoms": 0.75, "formation_energy_eV_per_atom": -0.647, "structure_is_by_analogy": true}, {"formula": "AcPt", "space_group": "Fm-3m", "share_of_atoms": 0.25, "formation_energy_eV_per_atom": -1.271, "structure_is_from": "OQMD"}], "energy_above_that_mixture_meV_per_atom": -13}, "structure": {"cell": {"a": 4.565, "c": 11.451}, "sites": [["Ac", "3a", 0, 0, 0], ["Pt", "3b", 0, 0, 0.5], ["H", "6c", 0, 0, 0.3559]], "relaxed_in": "r²SCAN", "before_relaxation": {"source": "a calculated one from the Alexandria database", "space_group": "R-3m", "cell": {"a": 4.557, "c": 11.364}, "sites": [["Ac", "3a", 0, 0, 0], ["Pt", "3b", 0, 0, 0.5], ["H", "6c", 0, 0, 0.3528]]}}, "notes_on_the_results": {"notes": ["Through its 6 H, Ac shares edges with 6 Ac. That count leaves out Pt.", "Another structure of this formula, one from Alexandria in space group Cmcm, lies 21 meV per atom above the crystal.", "The relaxed crystal is itself among the listed phases, one from Alexandria.", "No lower state came from starting with parallel spins."]}, "run_times": {"relaxation_and_ground_state": ["The learned potential PET-MAD, first guess at the structure, which DFT may not use (4 atoms): 15 s on 4 vCPUs (AMD EPYC).", "Our DFT code, r²SCAN single point, 4 runs (4 atoms): from 7 s (448 k-points, light settings) to 23 s (448 k-points, spin-polarised, light settings) on 4 vCPUs (Intel Xeon), summing to 49 s.", "Our DFT code, r²SCAN relaxation (4 atoms, 8×8×8 k-mesh, 8 steps): 54 s on 4 vCPUs (Intel Xeon).", "Our DFT code, r²SCAN relaxation (4 atoms, 15×15×15 k-mesh, 6 steps): 88 s on 16 vCPUs (Intel Xeon).", "Our DFT code, r²SCAN single point with band energies (4 atoms, 9×9×9 k-mesh, bands at 360 k-points): 22 s on 4 vCPUs (Intel Xeon).", "Our DFT code, r²SCAN single point with density of states (4 atoms, 2,000 k-points): 31 s on 4 vCPUs (Intel Xeon).", "Our DFT code, r²SCAN+SOC single point with density of states (4 atoms, 2,000 k-points): 32 s on 16 vCPUs (Intel Xeon).", "Together these used 43 vCPU-minutes."]}}